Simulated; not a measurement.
{"formula": "Y2Pd3Al5", "space_group": "Ibam", "property": "plasma frequency and Fermi velocity", "method": {"name": "r²SCAN", "program": "The DFT code and BoltzTraP2 26.3.1", "known_error": "In our tests on 28 metals, its plasma frequencies missed the measured ones by 13% in the median and were mostly too high, most of all in the magnets Fe and FeSn, at 1.7 and 2.6 times the measured."}, "notes": ["BoltzTraP2 interpolated the bands from 698 irreducible k-points. The sums over the Fermi surface are at 300 K, without spin–orbit coupling. The plasma frequency is Drude's, unscreened. All electrons are taken to have one mean free path λ, which isn't calculated. Correlations that make electrons heavier are left out."], "values": {"plasma_frequency_eV": 2.43, "rms_fermi_velocity_1e5_m_per_s": 3.23, "resistivity_times_mean_free_path_1e-16_ohm_m2": 30.5, "lowest_plasma_frequency_eV": 1.97, "highest_plasma_frequency_eV": 3.15, "resistivity_times_mean_free_path_along_best_axis_1e-16_ohm_m2": 19.3, "resistivity_times_mean_free_path_along_worst_axis_1e-16_ohm_m2": 47.0}, "structure": {"cell": {"a": 10.222, "b": 12.674, "c": 5.684}, "sites": [["Y", "8j", 0.2225, 0.3547, 0], ["Pd", "4a", 0, 0, 0.25], ["Pd", "8j", 0.0953, 0.6431, 0], ["Al", "4b", 0.5, 0, 0.25], ["Al", "8g", 0, 0.2091, 0.25], ["Al", "8j", 0.17, 0.0923, 0]], "relaxed_in": "r²SCAN", "starting_structure": "a calculated one from the Alexandria database"}, "ground_state": {"method": "r²SCAN", "program": "dft", "energy_above_hull_meV_per_atom": 42, "magnetic_order": "none"}, "notes_on_the_results": {"notes": ["The plasma frequency is 3.15 eV along c, 1.98 along b and 1.97 along a, with a root mean square of 2.43. On their own k-mesh, these sums have 0.40 states per eV and atom at the Fermi level.", "The resistivity times λ is 19.3 × 10⁻¹⁶ Ω m² along c, 39.5 along b and 47.0 along a, with a harmonic mean of 30.5."]}, "run_times": {"this_property": ["r²SCAN single point with band energies, 7 runs (20 atoms, 135 k-points): from 14 s (bands at 51 k-points) to 48 s (bands at 320 k-points) on 16 vCPUs (AMD EPYC), summing to 3.9 min.", "BoltzTraP2, band interpolation and Boltzmann transport, 4 runs (20 atoms, 9 bands): from 3 s (51 irreducible k-points) to 6 s (698 irreducible k-points) on 4 vCPUs (AMD EPYC), summing to 16 s.", "Together these used 63 vCPU-minutes."]}}